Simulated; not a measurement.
{"formula": "PdPtSb4", "space_group": "P2_1/c", "property": "electric field gradients and quadrupole couplings", "method": {"name": "r²SCAN", "program": "our DFT code", "known_error": "These runs use's own PAW data, which differ from the ground state's."}, "notes": ["The gradients are for atoms at rest. Vzz is the tensor's principal value of largest size. A coupling is the size of eQVzz/h, for the isotope's tabulated quadrupole moment Q (Stone, IAEA, INDC(NDS)-0833, 2021). A site's number counts its element's sites in the structure's order.", "Spin–orbit coupling is left out, which can move the gradients at and beside Pt and Sb. In our tests it moved some heavy elements' by next to nothing, and Bi's in Bi₂Se₃ by over half.", "We haven't compared a gradient at Pt with measurement, so the known error doesn't cover it."], "caution": "Some of these results are doubtful; see the notes after them.", "values": {"sites": {"Pd": {"Vzz_1e21_V_per_m2": -2.69, "asymmetry": 0.23, "isotope": "105Pd", "quadrupole_coupling_size_MHz": 42.9, "highest_NQR_line_MHz": 12.7}, "Pt": {"Vzz_1e21_V_per_m2": -6.22, "asymmetry": 0.28, "Vzz_axis": "at 58° to its shortest bond (to Sb)"}, "Sb1": {"Vzz_1e21_V_per_m2": 6.03, "asymmetry": 0.22, "isotope": "121Sb", "quadrupole_coupling_size_MHz": 79.2, "highest_NQR_line_MHz": 23.5}, "Sb2": {"Vzz_1e21_V_per_m2": 5.78, "asymmetry": 0.14, "isotope": "121Sb", "quadrupole_coupling_size_MHz": 75.8, "highest_NQR_line_MHz": 22.7}}}, "structure": {"cell": {"a": 6.514, "b": 6.516, "c": 6.513, "beta": 90.2}, "sites": [["Pd", "2a", 0, 0, 0], ["Pt", "2d", 0.5, 0, 0.5], ["Sb", "4e", 0.1256, 0.1264, 0.3759], ["Sb", "4e", 0.3751, 0.6245, 0.3742]], "relaxed_in": "r²SCAN", "starting_structure": "a calculated one from the Alexandria database"}, "ground_state": {"method": "r²SCAN", "program": "our DFT code", "energy_above_hull_meV_per_atom": 3, "magnetic_order": "none"}, "notes_on_the_results": {"notes": ["By Löwdin's projections in our DFT code, Pt's d orbitals hold 8.96 electrons, and dxy + dx²−y² − (dxz + dyz)/2 − dz² is −0.08, with z along the axis of Vzz. These counts move charge from anions to cations, so they compare only between sites with like neighbours, and to about 0.03 electron. A positive imbalance makes Vzz more positive, but uneven p orbitals, which aren't counted, often outweigh it.", "The gradient at Pd and Pt is what is left of large parts that cancel. In our repeats of gradients over 0.3 × 10²¹ V/m² that passed our other checks, our DFT code's and VASP's sizes differed by over a quarter at 3 of 36 sites of Pd.", "At Pd, Sb1 and Sb2, a coarser mesh of k-points may change the gradient by up to a quarter, or by 0.04 × 10²¹ V/m² where it is small."]}, "run_times": {"this_property": ["Our DFT code, r²SCAN single point with electric field gradients (12 atoms, 686 k-points): 65 s on 16 vCPUs (Intel Xeon).", "Our DFT code, r²SCAN single point with electric field gradients on a coarser k-mesh as a check (12 atoms, 320 k-points): 1.8 min on 4 vCPUs (Intel Xeon).", "Our DFT code, r²SCAN single point (12 atoms, 320 k-points): 23 s on 16 vCPUs (AMD EPYC).", "Together these used 31 vCPU-minutes."]}}